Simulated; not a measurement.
{"formula": "Pb5MgTi2Nb2O15", "space_group": "Cm", "property": "electric field gradients and quadrupole couplings", "method": {"name": "r²SCAN", "program": "dft", "known_error": "In our tests on 74 crystals, 83 quadrupole couplings of various elements lay typically 10% from the measured ones, and within 25% four times in five, though small ones can be far off."}, "notes": ["The gradients are for atoms at rest. Vzz is the tensor's principal value of largest size. A coupling is the size of eQVzz/h, for the isotope's tabulated quadrupole moment Q (Stone, IAEA, INDC(NDS)-0833, 2021). A site's number counts its element's sites in the structure's order.", "Spin–orbit coupling is left out, which can move the gradients at and beside Pb. In our tests it moved some heavy elements' by next to nothing, and Bi's in Bi₂Se₃ by over half.", "The remaining notes are on the crystal's structure and ground state.", "The gap in r²SCAN is typically 20 to 30% too narrow, by our tests."], "caution": "Some of these results are doubtful; see the notes after them.", "values": {"sites": {"Pb1": {"Vzz_1e21_V_per_m2": 7.33, "asymmetry": 0.23}, "Pb2": {"Vzz_1e21_V_per_m2": -15.9, "asymmetry": 0.13}, "Pb3": {"Vzz_1e21_V_per_m2": -21.7, "asymmetry": 0.62}, "Pb4": {"Vzz_1e21_V_per_m2": -17.9, "asymmetry": 0.04}, "Pb5": {"Vzz_1e21_V_per_m2": -9.5, "asymmetry": 0.06}, "Mg": {"Vzz_1e21_V_per_m2": 0.66, "asymmetry": 0.52, "isotope": "25Mg", "quadrupole_coupling_size_MHz": 3.17, "highest_NQR_line_MHz": 0.909}, "Ti1": {"Vzz_1e21_V_per_m2": 2.17, "asymmetry": 0.36, "isotope": "49Ti", "quadrupole_coupling_size_MHz": 13.0, "highest_NQR_line_MHz": 2.74}, "Ti2": {"Vzz_1e21_V_per_m2": 1.74, "asymmetry": 0.03, "isotope": "49Ti", "quadrupole_coupling_size_MHz": 10.4, "highest_NQR_line_MHz": 2.23}, "Nb1": {"Vzz_1e21_V_per_m2": 10.5, "asymmetry": 0.01, "Vzz_axis": "towards a neighbouring O", "isotope": "93Nb", "quadrupole_coupling_size_MHz": 81.2, "highest_NQR_line_MHz": 13.5}, "Nb2": {"Vzz_1e21_V_per_m2": -7.91, "asymmetry": 0.22, "Vzz_axis": "towards a neighbouring O", "isotope": "93Nb", "quadrupole_coupling_size_MHz": 61.2, "highest_NQR_line_MHz": 10.2}, "O1": {"Vzz_1e21_V_per_m2": -1.64, "asymmetry": 0.88, "isotope": "17O", "quadrupole_coupling_size_MHz": 1.02, "highest_NQR_line_MHz": 0.274}, "O2": {"Vzz_1e21_V_per_m2": -0.55, "asymmetry": 0.34, "isotope": "17O", "quadrupole_coupling_size_MHz": 0.339, "highest_NQR_line_MHz": 0.099}, "O3": {"Vzz_1e21_V_per_m2": 0.75, "asymmetry": 0.94, "isotope": "17O", "quadrupole_coupling_size_MHz": 0.462, "highest_NQR_line_MHz": 0.123}, "O4": {"Vzz_1e21_V_per_m2": -0.142, "asymmetry": 0.94, "isotope": "17O", "quadrupole_coupling_size_MHz": 0.088, "highest_NQR_line_MHz": 0.024}, "O5": {"Vzz_1e21_V_per_m2": -1.51, "asymmetry": 0.11, "isotope": "17O", "quadrupole_coupling_size_MHz": 0.935, "highest_NQR_line_MHz": 0.28}, "O6": {"Vzz_1e21_V_per_m2": 1.64, "asymmetry": 0.86, "isotope": "17O", "quadrupole_coupling_size_MHz": 1.02, "highest_NQR_line_MHz": 0.275}, "O7": {"Vzz_1e21_V_per_m2": -1.26, "asymmetry": 0.44, "isotope": "17O", "quadrupole_coupling_size_MHz": 0.777, "highest_NQR_line_MHz": 0.225}, "O8": {"Vzz_1e21_V_per_m2": 2.01, "asymmetry": 0.64, "isotope": "17O", "quadrupole_coupling_size_MHz": 1.25, "highest_NQR_line_MHz": 0.35}, "O9": {"Vzz_1e21_V_per_m2": -1.6, "asymmetry": 0.49, "isotope": "17O", "quadrupole_coupling_size_MHz": 0.987, "highest_NQR_line_MHz": 0.284}, "O10": {"Vzz_1e21_V_per_m2": -1.75, "asymmetry": 0.76, "isotope": "17O", "quadrupole_coupling_size_MHz": 1.08, "highest_NQR_line_MHz": 0.298}}}, "structure": {"cell": {"a": 10.106, "b": 5.614, "c": 11.961, "beta": 104.12}, "sites": [["Pb", "2a", 0, 0, 0], ["Pb", "2a", 0.1988, 0, 0.6139], ["Pb", "2a", 0.3906, 0, 0.2106], ["Pb", "2a", 0.602, 0, 0.8148], ["Pb", "2a", 0.7947, 0, 0.4061], ["Mg", "2a", 0.7191, 0, 0.1115], ["Ti", "2a", 0.5162, 0, 0.5152], ["Ti", "2a", 0.9167, 0, 0.7051], ["Nb", "2a", 0.1151, 0, 0.3092], ["Nb", "2a", 0.3293, 0, 0.9193], ["O", "2a", 0.1528, 0, 0.8129], ["O", "2a", 0.3488, 0, 0.4218], ["O", "2a", 0.5312, 0, 0.0003], ["O", "2a", 0.7486, 0, 0.6158], ["O", "2a", 0.9408, 0, 0.2185], ["O", "4b", 0.0983, 0.2542, 0.422], ["O", "4b", 0.1981, 0.2395, 0.2271], ["O", "4b", 0.2972, 0.2511, 0.0159], ["O", "4b", 0.4013, 0.255, 0.8141], ["O", "4b", 0.5002, 0.2527, 0.618]], "relaxed_in": "r²SCAN", "starting_structure": "a calculated one from the Materials Project"}, "ground_state": {"method": "r²SCAN", "program": "dft", "energy_above_hull_meV_per_atom": 14, "magnetic_order": "none"}, "notes_on_the_results": {"notes": ["By Löwdin's projections, Nb1's d orbitals hold 3.09 electrons, and dxy + dx²−y² − (dxz + dyz)/2 − dz² is −0.06, with z along the axis of Vzz; Nb2's d orbitals hold 3.08 electrons, and dxy + dx²−y² − (dxz + dyz)/2 − dz² is −0.06, with z along the axis of Vzz. These counts move charge from anions to cations, so they compare only between sites with like neighbours, and to about 0.03 electron. A positive imbalance makes Vzz more positive, but uneven p orbitals, which aren't counted, often outweigh it.", "We haven't compared a gradient at Pb1, Pb2, Pb3, Pb4 and Pb5 with measurement, so the known error doesn't cover it.", "Where the asymmetry is near 1, Vzz's sign and axis say little."]}, "run_times": {"this_property": ["r²SCAN single point with electric field gradients (25 atoms, 144 k-points): 39 s on 16 vCPUs (Intel Xeon).", "r²SCAN single point (25 atoms, 144 k-points): 38 s on 16 vCPUs (Intel Xeon).", "Together these used 21 vCPU-minutes."]}}